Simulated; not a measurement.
{"formula": "Ca2MnTa2O8", "space_group": "C2/c", "property": "electric field gradients and quadrupole couplings", "method": {"name": "r²SCAN+U (U = 1.7 eV on Mn)", "program": "dft", "known_error": "In our tests on 74 crystals, none a known magnet or with a U, 83 quadrupole couplings lay typically 10% from the measured ones, but small ones can be far off, and in four salts with nearly degenerate d orbitals Fe's Mössbauer splittings were mostly 1.6 to 3 times too large."}, "notes": ["The gradients are for atoms at rest. Vzz is the tensor's principal value of largest size. A coupling is the size of eQVzz/h, for the isotope's tabulated quadrupole moment Q (Stone, IAEA, INDC(NDS)-0833, 2021). A site's number counts its element's sites in the structure's order.", "Spin–orbit coupling is left out, which can move the gradients at and beside Ta. In our tests it moved some heavy elements' by next to nothing, and Bi's in Bi₂Se₃ by over half.", "The gradients are those of the magnetic state, whose order, uneven filling of the orbitals or slight distortion can give a site a gradient or an asymmetry that the structure's symmetry forbids. Where it makes a site's atoms differ, the largest is given. An NQR line leaves out the hyperfine field of that order, which would split it.", "The remaining notes are on the crystal's structure and ground state.", "In our tests on oxides of divalent Mn or Ni, the gap in r²SCAN with a U was mostly too narrow, by up to 1.8 eV.", "r²SCAN+U can choose the wrong magnetic order, or give one to a crystal that really has none."], "caution": "Some of these results are doubtful; see the notes after them.", "values": {"sites": {"Ca": {"Vzz_1e21_V_per_m2": 4.23, "asymmetry": 0.75, "isotope": "43Ca", "quadrupole_coupling_size_MHz": 4.17, "highest_NQR_line_MHz": 0.839}, "Mn": {"Vzz_1e21_V_per_m2": -4.35, "asymmetry": 0.28, "Vzz_axis": "towards a neighbouring O", "isotope": "55Mn", "quadrupole_coupling_size_MHz": 34.7, "highest_NQR_line_MHz": 10.3}, "Ta": {"Vzz_1e21_V_per_m2": 5.09, "asymmetry": 0.13, "isotope": "181Ta", "quadrupole_coupling_size_MHz": 390, "highest_NQR_line_MHz": 83.5}, "O1": {"Vzz_1e21_V_per_m2": -1.83, "asymmetry": 0.86, "isotope": "17O", "quadrupole_coupling_size_MHz": 1.13, "highest_NQR_line_MHz": 0.306}, "O2": {"Vzz_1e21_V_per_m2": -2.07, "asymmetry": 0.75, "isotope": "17O", "quadrupole_coupling_size_MHz": 1.28, "highest_NQR_line_MHz": 0.352}, "O3": {"Vzz_1e21_V_per_m2": -2.69, "asymmetry": 0.41, "isotope": "17O", "quadrupole_coupling_size_MHz": 1.67, "highest_NQR_line_MHz": 0.485}, "O4": {"Vzz_1e21_V_per_m2": -1.61, "asymmetry": 0.81, "isotope": "17O", "quadrupole_coupling_size_MHz": 0.995, "highest_NQR_line_MHz": 0.272}}}, "structure": {"cell": {"a": 18.979, "b": 6.353, "c": 5.442, "beta": 91.67}, "sites": [["Ca", "8f", 0.2093, 0.1742, 0.2446], ["Mn", "4e", 0, 0.1422, 0.25], ["Ta", "8f", 0.1136, 0.3528, 0.7529], ["O", "8f", 0.0586, 0.1519, 0.5898], ["O", "8f", 0.0717, 0.3785, 0.0847], ["O", "8f", 0.1829, 0.438, 0.4954], ["O", "8f", 0.1856, 0.155, 0.8429]], "relaxed_in": "r²SCAN+U (U = 1.7 eV on Mn)", "starting_structure": "a calculated one from the Materials Project"}, "ground_state": {"method": "r²SCAN+U", "program": "dft", "energy_above_hull_meV_per_atom": 78, "magnetic_order": "antiferromagnetic"}, "notes_on_the_results": {"notes": ["By Löwdin's projections, Mn's d orbitals hold 5.18 electrons, and dxy + dx²−y² − (dxz + dyz)/2 − dz² is −0.02, with z along the axis of Vzz. These counts move charge from anions to cations, so they compare only between sites with like neighbours, and to about 0.03 electron. A positive imbalance makes Vzz more positive, but uneven p orbitals, which aren't counted, often outweigh it.", "Where the asymmetry is near 1, Vzz's sign and axis say little."]}, "run_times": {"this_property": ["r²SCAN+U single point with electric field gradients (52 atoms, 60 k-points, spin-polarised): 64 s on 16 vCPUs (AMD EPYC).", "r²SCAN+U single point (52 atoms, 60 k-points, spin-polarised): 92 s on 16 vCPUs (AMD EPYC).", "Together these used 42 vCPU-minutes."]}}